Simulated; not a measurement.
{"formula": "Rb4CaBr6", "space_group": "R-3c", "property": "electronic permittivity and Born charges", "method": {"name": "HSE06 perturbation theory, with the ions held, on the structure from r²SCAN+rVV10", "program": "dft", "known_error": "In our tests of HSE06 on 19 crystals without moments, the electronic permittivity was typically 2% from the measured one, and at worst 35% too low."}, "notes": ["The indices and the reflectance, at normal incidence, hold well below the gap and above the vibrations, and the polarisability is by Clausius and Mossotti's relation. A single permittivity is a mean over directions, and the single index and the reflectance follow from the mean electronic permittivity. The principal indices are listed lowest first, and the birefringence is their spread.", "Tensors have x along a and y in the plane of a and b, and a Born tensor is that of the atom at its site's listed position, with a row for each direction of the field. An element's sites are numbered in the structure's order.", "The structure's stability wasn't tested in HSE06.", "The remaining notes are on the crystal's structure and ground state.", "The gap of a halide in r²SCAN+rVV10 is typically 25 to 35% too narrow, by our tests."], "structure": {"cell": {"a": 13.056, "c": 16.322}, "sites": [["Rb", "6a", 0, 0, 0.25], ["Rb", "18e", 0.3762, 0, 0.25], ["Ca", "6b", 0, 0, 0], ["Br", "36f", 0.0306, 0.1936, 0.3975]], "relaxed_in": "r²SCAN+rVV10", "starting_structure": "a calculated one from the Materials Cloud three-dimensional crystals database, as copied in the data set Massive Atomic Diversity"}, "values": {"electronic_permittivity": 2.62, "refractive_index": 1.62, "principal_refractive_indices": [1.619, 1.619, 1.621], "birefringence": 0.002, "reflectance_below_the_gap": 0.056, "electronic_polarisability_Å3_per_formula_unit": 33.7, "electronic_permittivity_tensor": [[2.62, 0, 0], [0, 2.62, 0], [0, 0, 2.63]], "born_charges_e": [{"site": "Rb1", "mean": 1.15, "tensor": [[0.99, 0, 0], [0, 0.99, 0], [0, 0, 1.47]]}, {"site": "Rb2", "mean": 1.22, "tensor": [[1.19, 0, 0], [0, 1.31, 0.13], [0, 0.12, 1.16]]}, {"site": "Ca", "mean": 2.15, "tensor": [[2.13, 0.03, 0], [-0.03, 2.13, 0], [0, 0, 2.18]]}, {"site": "Br", "mean": -1.16, "tensor": [[-1.06, 0.12, -0.1], [0.1, -1.24, 0.17], [-0.09, 0.16, -1.19]]}]}, "ground_state": {"method": "r²SCAN+rVV10", "program": "dft", "energy_above_hull_meV_per_atom": 0, "magnetic_order": "none"}, "run_times": {"this_property": ["HSE06 single point (22 atoms, 4 k-points): 13 s on 16 vCPUs (AMD EPYC).", "HSE06 DFPT permittivity and Born charges with their ground state (22 atoms, 4 k-points, further k-points of its own for the field's response): 50 s on 32 vCPUs (AMD EPYC).", "Together these used 30 vCPU-minutes."]}}